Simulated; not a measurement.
{"property": "formation energy and charge levels of a defect in a 2D semiconductor or insulator", "host": "monolayer WSi₂N₄ (MoSi₂N₄ type (α₁))", "formula": "WSi2N4", "defect": "Se on an inner site of N", "symbol": "Se_N(inner)", "series": ["Atoms on an inner site of N, in monolayer WSi₂N₄, with what is put in changing", "Monolayers with Se on the site of an anion, with the host changing"], "method": "Plane-wave PAW DFT in our DFT code, on a free-standing monolayer that repeats only in its plane, with no symmetry and no vibrations. r²SCAN+rVV10 made 68 rough relaxations in a cell of 112 sites at one k-point, from different sites, remade bonds, random moves and net spins, and from the lowest neutral shapes among 120 relaxations in a learned potential. The search had no starts from the learned potential PET-MAD. In 3,051 other cases its starts gave a neutral form over 0.1 eV (4% of a typical gap) below the other first starts' in 1.0%, and such a form of another defect in 2.4%. That test covered only neutral states. r²SCAN+rVV10 relaxed the lowest few at each charge in the main cell of 252 sites at Γ, and HSE06, which has no dispersion here, relaxed the lowest few of those, and each charge's shape at the next. r²SCAN+rVV10 also tried HSE06's lowest. rev-vdW-DF2 relaxed only r²SCAN+rVV10's lowest, or failing that HSE06's. Each of these three functionals has its own lattice, which is held. Forces were brought under 0.025 eV/Å. The charges from −2 to +2 were tried. The screened hybrid is a single point on HSE06's structure. It is r²SCAN with a share of exact exchange that follows the sheet's calculated screening, from 11% at short range to 100% at long range. Spin–orbit coupling is only in the values that name it, which are single points with any moment along the normal. Each listed charge's lowest state in the main cell was tested by our DFT code's search for lower electronic states. A charged cell is corrected to a lone defect by our own form of the dielectric-slab correction (after Komsa and others, Phys. Rev. X 4, 031044), with r²SCAN+rVV10's static polarisabilities and the far atoms' potentials.", "lab_check_and_known_error": "This kind missed its lab check for levels, sites and ionisation energies, and passed it for the type of doping. The levels were measured by tunnelling in Mo and W dichalcogenides on substrates, while these sheets are free, and are themselves uncertain by 0.1 to 0.35 eV. With spin–orbit shifts added, HSE06's one-electron levels missed 21 measured depths by 0.30 eV on average (14% of the gap, against a mark of 10%), mostly by being shallower, and ordered 87% of clearly different pairs rightly. Its charge transition levels missed 12 by 0.29 eV (15%), the screened hybrid's by 0.27 (14%), and both ordered only 55% rightly. HSE06 had the measured type of doping in 24 of 26 cases, and the site, shape or spin in 10 of 14, some of them measured on thicker crystals, and two hosts' ionisation energies missed by 3% on average. Before doubtful measurements were set aside those were 25 of 29, 10 of 15 and, for three hosts, 6%. No formation energy was checked against a measurement. In r²SCAN+rVV10, and mostly in Mo and W dichalcogenides, a cell about twice as large moved formation energies and levels by 0.02 eV on average (under 1% of the mean energy or gap), though a shallow carrier's can move by 0.2. In that functional VASP repeated 49 formation energies to 0.02 eV on average (0.7% of their mean size), and 99 levels to under 0.01 eV (0.3% of the gap). In 59 cases from across this kind, a search with three times the starts found an HSE06 state that was over 0.1 eV lower (4% of a typical gap) at 10 of 195 charges, by up to 0.85 eV, though at none in a Mo or W dichalcogenide.", "definitions": "A defect counts as named while its guests stay near their sites and no other atom leaves its own by most of a bond. Other defects of the same atoms, such as swaps, weren't searched in full. Charge transition levels are thermodynamic, between the lowest shapes and spins found at each charge, and include the weakly screened energy of charging a sheet in vacuum. Of the band gaps, only the screened hybrid's and G₀W₀'s have that energy too, so a level just beyond another method's edge (a negative depth) can be inside a free sheet's gap. The screened hybrid's depths can be a few tenths of an eV too large, as its gap is mostly wider than G₀W₀'s and lacks spin–orbit coupling. A substrate or a dielectric would narrow the gap, and make donors and acceptors shallower. A carrier spreads over the cell if its mean weight on the outer half of the atoms is over 60% of that on all. A charge that is only such a carrier isn't counted, and a method that doesn't hold a charge has no value for its levels. A defect that is positive at mid-gap acts as a donor, and one that is negative as an acceptor, while a neutral one may still be a deep trap. There two charges are given where a level lies within 0.1 eV, and a neutral defect's spread carrier counts as given up. The screening length is 2π times the in-plane polarisability. One-electron levels are Kohn–Sham eigenvalues above that method's valence band, aligned by the far atoms with no charge correction. They're among the ten bands on either side of the last filled one, less those that spread over the cell. Without spin or spin–orbit coupling each holds two electrons. HSE06's solid reservoirs have r²SCAN+rVV10's cells, which are scaled to its own minimum unless they hold layers, chains or molecules. In a limit that is rich in one of the host's elements, the monolayer sets the other's, and no further compound is considered. A method in which the monolayer is unstable against its elements has no such limits. Heights count from the bent sheet, and nearest atoms are in Å from the defect's middle, with z along the normal. Moments are Hirshfeld's. A small v is a vacancy.", "notes": ["At the charge +2, r²SCAN+rVV10 didn't hold a further hole at the defect.", "At the charge -2, r²SCAN+rVV10 didn't hold a further electron at the defect."], "host_values": {"lattice_constants_Å": {"HSE06": [2.889], "r²SCAN+rVV10": [2.892], "rev-vdW-DF2": [2.907]}, "bonds_in_HSE06_Å": {"Si–N": [1.73, 1.74], "W–N": [2.08]}, "band_gap_eV": {"HSE06": 2.64, "screened hybrid": 3.26, "r²SCAN+rVV10": 2.24, "rev-vdW-DF2": 2.08, "r²SCAN+rVV10 with spin–orbit coupling": 2.23, "G₀W₀ from r²SCAN, on HSE06's structure": 3.07}, "valence_band_from_the_vacuum_eV": {"HSE06": -5.48, "screened hybrid": -5.79, "r²SCAN+rVV10": -5.22, "rev-vdW-DF2": -5.35, "r²SCAN+rVV10 with spin–orbit coupling": -5.22}, "static_screening_length_in_r²SCAN+rVV10_Å": 46.8, "formation_energy_eV_per_formula_unit": {"HSE06": -7.08, "r²SCAN+rVV10": -7.95, "rev-vdW-DF2": -7.24}}, "formation_energy_when_neutral_eV": {"from solid Se (P3_121) and N₂ gas": {"HSE06": 4.98, "r²SCAN+rVV10": 5.17, "rev-vdW-DF2": 4.89}}, "charge_with_the_Fermi_level_at_mid_gap": {"HSE06": "0 or -1", "screened hybrid": "0", "r²SCAN+rVV10": "0 or -1", "rev-vdW-DF2": "-1"}, "charges_stable_within_the_gap": {"HSE06": [1, 0, -1], "screened hybrid": [1, 0, -1]}, "charge_transition_levels": [{"transition": "(+1/0)", "from_the_vacuum_eV": {"HSE06": -5.03, "screened hybrid": -5.08, "r²SCAN+rVV10": -5.11, "rev-vdW-DF2": -5.31, "r²SCAN+rVV10 with spin–orbit coupling": -5.11}, "above_the_valence_band_eV": {"HSE06": 0.45, "screened hybrid": 0.71, "r²SCAN+rVV10": 0.11, "rev-vdW-DF2": 0.04, "r²SCAN+rVV10 with spin–orbit coupling": 0.1}, "below_the_conduction_band_eV": {"HSE06": 2.19, "screened hybrid": 2.55, "r²SCAN+rVV10": 2.13, "rev-vdW-DF2": 2.04, "r²SCAN+rVV10 with spin–orbit coupling": 2.12}}, {"transition": "(0/-1)", "from_the_vacuum_eV": {"HSE06": -4.17, "screened hybrid": -4.05, "r²SCAN+rVV10": -4.11, "rev-vdW-DF2": -4.63, "r²SCAN+rVV10 with spin–orbit coupling": -4.11}, "above_the_valence_band_eV": {"HSE06": 1.31, "screened hybrid": 1.75, "r²SCAN+rVV10": 1.11, "rev-vdW-DF2": 0.71, "r²SCAN+rVV10 with spin–orbit coupling": 1.1}, "below_the_conduction_band_eV": {"HSE06": 1.33, "screened hybrid": 1.51, "r²SCAN+rVV10": 1.13, "rev-vdW-DF2": 1.36, "r²SCAN+rVV10 with spin–orbit coupling": 1.12}}], "agreement_of_the_methods": "HSE06, r²SCAN+rVV10 and rev-vdW-DF2 agree on the sign of the formation energy from the elements, and span 0.28 eV, or 5% of the largest. HSE06, screened hybrid, r²SCAN+rVV10 and rev-vdW-DF2 disagree on its charge at mid-gap, though a level lies close to there. From the vacuum, the 4 functionals' (+1/0) levels span 0.28 eV, or 11% of HSE06's gap. From the vacuum, the 4 functionals' (0/-1) levels span 0.58 eV, or 22% of HSE06's gap.", "states": [{"charge": 1, "method": "HSE06", "net_spin_μB": 0, "structure": "One Se lies 0.22 Å outwards from a site of N, with 1 Si at 2.19 Å and 3 W at 2.34 Å. From it, that site's other neighbours are 1 N at 2.76 Å.", "Bader_charges_e": ["Se -0.87"], "one_electron_levels_in_the_gap_eV": {"HSE06": ["2.29: empty, 57% on Si, 37% on N, 6% on W"], "r²SCAN+rVV10 with spin–orbit coupling": ["1.81 (×2): empty"]}, "charge_correction_eV": 1.17, "nearest_atoms": ["Se 0.00 0.00 1.50", "W 0.00 -1.75 -0.06", "W -1.51 0.87 -0.06", "W 1.51 0.87 -0.06", "Si 0.00 0.00 3.68", "N 0.00 0.00 -1.26", "N 1.50 -0.86 3.68", "N 0.00 1.73 3.68", "N -1.50 -0.86 3.69", "N -1.44 2.51 1.26", "N -2.90 -0.01 1.26", "N 1.45 -2.51 1.26", "N 2.90 -0.01 1.26", "N 1.44 2.51 1.26", "N -1.45 -2.51 1.26"]}, {"charge": 0, "method": "HSE06", "net_spin_μB": 1, "structure": "One Si lies 1.18 Å outwards from a site of Si, with 3 N at 1.82 Å and 1 Se at 2.58 Å. One Se lies 0.34 Å outwards from a site of N, with 3 W at 2.37 Å and 1 Si at 2.58 Å. From it, that site's other neighbours are 1 N at 2.84 Å. Those two sites are 1.74 Å apart, one above the other.", "largest_moments_μB": ["Si 0.66", "N 0.07", "N 0.07", "N 0.07"], "Bader_charges_e": ["Si +2.36", "Se -0.62"], "one_electron_levels_in_the_gap_eV": {"HSE06": ["2.17: down, empty, 65% on Si, 31% on N"], "r²SCAN+rVV10 with spin–orbit coupling": ["1.85: empty"]}, "nearest_atoms": ["Si 0.00 0.00 4.17", "Se 0.00 0.00 1.60", "N 0.00 1.74 3.67", "N 1.51 -0.87 3.67", "N -1.51 -0.87 3.67", "W 1.49 0.86 -0.04", "W 0.00 -1.73 -0.04", "W -1.49 0.86 -0.04", "N 0.00 0.00 -1.25", "Si -1.44 2.50 3.01", "Si 1.45 -2.49 3.01", "Si 2.89 -0.01 3.01", "Si 1.44 2.50 3.01", "Si -2.89 -0.01 3.01", "Si -1.45 -2.49 3.01", "N -1.45 2.51 1.26", "N 1.46 -2.51 1.26", "N 2.90 0.00 1.26", "N 1.45 2.52 1.26", "N -2.90 0.00 1.26", "N -1.46 -2.51 1.26"]}, {"charge": -1, "method": "HSE06", "net_spin_μB": 0, "structure": "One Si lies 1.58 Å outwards from a site of Si, with 3 N at 1.98 Å. One Se lies 0.38 Å outwards from a site of N, with 3 W at 2.39 Å. From it, that site's other neighbours are 1 N at 2.89 Å. Those two sites are 1.74 Å apart, one above the other.", "Bader_charges_e": ["Si +1.61", "Se -0.51"], "one_electron_levels_in_the_gap_eV": {"HSE06": [], "r²SCAN+rVV10 with spin–orbit coupling": ["0.17 (×2): filled"]}, "charge_correction_eV": 1.2, "nearest_atoms": ["Si 0.00 0.00 4.59", "Se 0.00 0.00 1.65", "N 1.52 -0.88 3.67", "N 0.00 1.76 3.67", "N -1.52 -0.88 3.67", "W -1.49 0.86 -0.02", "W 1.49 0.86 -0.02", "W 0.00 -1.72 -0.02", "N 0.00 0.00 -1.24", "Si -1.41 2.49 3.03", "Si -1.45 -2.47 3.03", "Si 1.45 -2.47 3.03", "Si 2.86 -0.02 3.03", "Si 1.41 2.49 3.03", "Si -2.86 -0.02 3.03", "N -1.45 2.52 1.26", "N 1.46 -2.51 1.26", "N 2.90 0.00 1.26", "N 1.45 2.52 1.26", "N -2.91 0.00 1.26", "N -1.46 -2.51 1.26"]}], "run_times": ["r²SCAN+rVV10 single point in our DFT code (112 atoms): 21 s on 4 vCPUs (AMD EPYC).", "r²SCAN+rVV10 rough relaxations of the search, up to eight in turn, in our DFT code, 16 runs (112 atoms): 158 to 11,726 s each on 4 vCPUs (AMD EPYC 9755).", "relaxations with a learned potential, and not DFT (112 atoms): 11 s on one shared H100.", "r²SCAN+rVV10 single point in our DFT code, 5 runs (252 atoms): 49 to 277 s each on 16 vCPUs (AMD EPYC, AMD EPYC 9755).", "r²SCAN+rVV10 relaxation in our DFT code, 5 runs (252 atoms): 137 to 783 s each on 16 vCPUs (AMD EPYC 9755, Intel Xeon 6975P-C).", "HSE06 single point in our DFT code (252 atoms): 15 s on one H200.", "HSE06 relaxation in our DFT code, 7 runs (252 atoms): 18 to 41 s each on one H100.", "HSE06 search for a lower electronic state in our DFT code, 3 runs (252 atoms): 49 to 80 s each on one H100.", "r²SCAN+rVV10 search for a lower electronic state in our DFT code, 3 runs (252 atoms): 482 to 1,242 s each on 16 vCPUs (AMD EPYC 9755).", "screened hybrid single point in our DFT code (252 atoms): 31 s on one H200.", "screened hybrid single point with a search for a lower electronic state in our DFT code, 3 runs (252 atoms): 65 to 117 s each on one H100.", "rev-vdW-DF2 single point in our DFT code (252 atoms): 57 s on 16 vCPUs (AMD EPYC).", "rev-vdW-DF2 relaxation with a search for a lower electronic state in our DFT code, 3 runs (252 atoms): 198 to 498 s each on 16 vCPUs (AMD EPYC 9755).", "r²SCAN+rVV10 spin–orbit single point in our DFT code (252 atoms): 18 s on one H200.", "r²SCAN+rVV10 spin–orbit single point with a search for a lower electronic state in our DFT code, 3 runs (252 atoms): 28 to 43 s each on one H100."]}